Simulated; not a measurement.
{"formula": "HfZr3Sn2C2", "space_group": "P3m1", "property": "Bader charges", "method": {"name": "r²SCAN, with Bader's analysis of the density", "program": "our DFT code", "known_error": "In our tests on over 100 crystals, our DFT code's and VASP's mean charges of an element differed by 0.01 e in the median, and by about 0.3 e at most, in perchlorates, where our DFT code's match a calculation with all the electrons."}, "notes": ["A Bader charge is not an oxidation state: in a salt it's usually smaller, and in an alloy it also counts how the atoms share the space.", "Our own script averages the atoms' charges, and gives any maximum of the density on a bond between two like atoms of a non-metal or metalloid to those atoms.", "Electrons between the atoms, as in an electride, count as an atom's unless the density has a maximum there.", "The values leave out spin–orbit coupling."], "structure": {"cell": {"a": 3.363, "c": 14.611}, "sites": [["Hf", "1a", 0, 0, 0], ["Zr", "1a", 0, 0, 0.3286], ["Zr", "1b", "1/3", "2/3", 0.5], ["Zr", "1b", "1/3", "2/3", 0.831], ["Sn", "1a", 0, 0, 0.6657], ["Sn", "1b", "1/3", "2/3", 0.1632], ["C", "1c", "2/3", "1/3", 0.4141], ["C", "1c", "2/3", "1/3", 0.9188]], "relaxed_in": "r²SCAN", "starting_structure": "a calculated one from the Open Quantum Materials Database"}, "values": {"mean_charges_e": {"Hf": 1.67, "Zr": 1.6, "Sn": -1.0, "C": -2.23}, "mean_basin_volumes_Å3": {"Hf": 13.8, "Zr": 14.2, "Sn": 28.5, "C": 14.8}}, "ground_state": {"method": "r²SCAN", "program": "our DFT code", "energy_above_hull_meV_per_atom": 4, "magnetic_order": "none"}, "run_times": {"this_property": ["Our DFT code, r²SCAN single point with Bader charges (8 atoms, 900 k-points): 26 s on 4 vCPUs (AMD EPYC)."]}}